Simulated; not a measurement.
{"formula": "CeUO5", "space_group": "C2/c", "property": "relaxed structure and formation energy", "method": {"name": "r²SCAN", "program": "dft", "known_error": "On compounds of Pa to Cm in our tests, with or without rVV10, it missed over 50 measured formation enthalpies by 0.07 to 0.08 eV per atom and 147 volumes by 2.2% on average. Its competing phases and elements may have used any of our builds. Put on one zero, their energies agreed within 0.13 meV per atom in nine of ten, but about one magnetic run in fifty ended in another state."}, "notes": ["A learned potential took the relaxation's first steps, and DFT finished it. No distortion of lower symmetry was looked for, except any that an order of spins or orbitals brings, so the crystal may be unstable against one.", "The values with spin–orbit coupling rest on a further run, with no atom moved. All the others leave it out. With Pa to Cm we haven't tested the coupling's effect on the formation energy against measurement, and it can differ much between functionals and between programs.", "The hull is built from a list of measured and predicted phases of these elements, in the same method. Most of those were relaxed by a learned potential and then loosely by DFT, which in a few left the potential's cell as it was.", "In our tests the cohesive energies of Th to Cm missed by up to 1 eV per atom.", "A label such as O1 counts that element's sites, in the structure's order.", "The formation energy is relative to fcc Ce, α-U and O₂ molecules.", "Our list of phases has no other structure of this formula, so none was compared.", "Uranium has no stable isotope, so this crystal is radioactive.", "Where empty 5f levels set the gap, that in r²SCAN can be far narrower than a hybrid functional's, and we haven't tested it against measurement.", "With spin–orbit coupling a gap in r²SCAN is usually too narrow, so it needn't be nearer the real one than the gap without."], "structure": {"cell": {"a": 9.242, "b": 6.705, "c": 8.06, "beta": 115.82}, "sites": [["Ce", "4e", 0, 0.4642, 0.25], ["U", "4a", 0, 0, 0], ["O", "4e", 0, 0.1136, 0.25], ["O", "8f", 0.0091, 0.3015, 0.9612], ["O", "8f", 0.2402, 0.0187, 0.6249]], "relaxed_in": "r²SCAN", "before_relaxation": {"source": "a calculated one, made by putting other elements into a structure from the Materials Project or the Crystallography Open Database and relaxing it with the learned potential PET-OMat", "space_group": "C2/c", "cell": {"a": 9.31, "b": 6.718, "c": 8.141, "beta": 116.14}, "sites": [["Ce", "4e", 0, 0.4651, 0.25], ["U", "4a", 0, 0, 0], ["O", "4e", 0, 0.1109, 0.25], ["O", "8f", 0.0067, 0.3008, 0.9612], ["O", "8f", 0.242, 0.0133, 0.6243]]}}, "values": {"formation_energy_eV_per_atom": -3.398, "energy_above_hull_meV_per_atom": 47, "cohesive_energy_eV_per_atom": 6.77, "band_gap_eV": 1.77, "gap_is_direct": true, "least_direct_gap_eV": 1.77, "density_g_per_cm3": 6.77, "volume_Å3_per_atom": 16.06, "magnetic_order": "none", "formation_energy_with_spin_orbit_eV_per_atom": -3.438, "band_gap_with_spin_orbit_eV": 1.42, "least_direct_gap_with_spin_orbit_eV": 1.5, "dimensions_of_bonding": 3, "is_polar": false, "nearest_neighbours_Å": {"U–O": 2.0, "Ce–O": 2.16}, "neighbours": {"Ce": "7 O at 2.16 to 2.61 Å [distorted CeO₇ pentagonal bipyramid]", "U": "6 O (2 at 2.00, 2 at 2.05 and 2 at 2.15 Å) [UO₆ octahedron, angles 79 to 101°]", "O1": "2 U at 2.15 Å and 1 Ce at 2.35 Å", "O2": "1 U at 2.05 Å and 2 Ce at 2.29 and 2.61 Å", "O3": "1 U at 2.00 Å and 1 Ce at 2.16 Å"}, "shortest_distances_of_other_pairs_Å": {"Ce–U": 3.71}, "lowest_mixture_of_other_formulas": [{"formula": "UO3", "space_group": "I4/mmm", "share_of_atoms": 0.571, "formation_energy_eV_per_atom": -3.24, "structure_is_from": "our own calculations"}, {"formula": "CeO2", "space_group": "Fm-3m", "share_of_atoms": 0.429, "formation_energy_eV_per_atom": -3.718, "structure_is_from": "the Materials Project"}], "energy_above_that_mixture_meV_per_atom": 47}, "notes_on_the_results": {"notes": ["Through its 7 O, Ce shares edges with 2 Ce and 2 U, and corners with 4 U. Through its 6 O, U shares edges with 2 Ce, and corners with 4 Ce and 2 U (U–O–U 139°).", "No moments survive from a start with parallel spins.", "The band gap is direct, at Γ. The conduction bands are as low at the zone-boundary point k = (0.5, 0.5, 0), to within 0.01 eV. Here k is in the reciprocal axes of the conventional cell."]}, "run_times": {"relaxation_and_ground_state": ["The learned potential PET-OMat, first guess at the structure, which DFT may not use (14 atoms): 11 s on 4 vCPUs (Intel Xeon).", "r²SCAN single point, 2 runs (14 atoms): 8 s (32 k-points) and 14 s (48 k-points, spin-polarised) on 4 vCPUs.", "r²SCAN single point (14 atoms, 192 k-points): 10 s on 16 vCPUs (Intel Xeon).", "r²SCAN relaxation (14 atoms, 48 k-points, 10 steps): 29 s on 16 vCPUs (Intel Xeon).", "r²SCAN single point with band energies (14 atoms, 48 k-points, bands at 101 k-points): 15 s on 16 vCPUs (Intel Xeon).", "r²SCAN single point with band energies (14 atoms, 48 k-points, bands at 32 k-points): 24 s on 4 vCPUs (AMD EPYC).", "r²SCAN+SOC single point with band energies, 2 runs (14 atoms, 32 k-points): 6 s (bands at 11 k-points) and 14 s (with a search for the band edges over many further k-points) on 16 vCPUs.", "Together these used 24 vCPU-minutes."]}}